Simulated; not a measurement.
{"property": "core-level binding energies and their shifts (XPS)", "surface": "hydroxylated monoclinic HfO₂(-111), with 2.3 terminal OH and 2.3 bridging OH per nm²", "species": "CO2 (carbon dioxide), adsorbed whole. 2 of its O are each bonded to 1 Hf of the surface; its C is bonded to 1 Hf and 1 O of the surface.", "structure_from": "r²SCAN+rVV10 in our DFT code relaxed it, after a search with a learned potential. It's the lowest structure found in which the adsorbate stays whole, but the search also met a lower product of a reaction. In that functional it lies at -1.07 eV from the clean slab and the free adsorbate.", "series": ["Core levels after adsorption of oxidants on hydroxylated monoclinic HfO₂(-111), with 2.3 terminal OH and 2.3 bridging OH per nm², changing the oxidant", "Core levels after adsorption of CO2 on hydroxylated crystalline oxides, changing the oxide", "Core levels after adsorption of CO2 on hydroxylated HfO₂, changing its form and face", "Core levels after adsorption of CO2 on the metals, nitrides and oxides that meet in selective deposition, changing the surface", "Core levels after adsorption of CO2 on monoclinic HfO₂(-111), changing how the surface is ended"], "slab": "The slab was cut from the bulk crystal, with 3 trilayers, of which the lowest is held. Water was split on it, at places that were sought with the learned potential PET-MAD and ranked in r²SCAN+rVV10. Its back has the same ending, which is held too. Here its cell has 12 H, 80 O, 36 Hf and C in all, on 1.31 nm², which makes 0.76 of the added species per nm². A terminal OH can lean over to bridge two Hf at almost no change of energy, so an adsorbate can move it. On the like face of ZrO₂ every OH is bridging.", "definition": "A binding energy is the energy that takes one electron out of that atom's core shell, with the other electrons relaxed and the nuclei held, as in the main line of an X-ray photoelectron spectrum (XPS). It counts from the clean face's vacuum level, with the substrate's own lines held where they are on the clean face, as spectra are aligned in practice. A measured spectrum counts from the sample's Fermi level, and so lies several eV lower, so it's the distances between the lines here, the substrate's included, that compare with one. A shift is this line less the other, so that a positive one is a higher binding energy. Its initial-state part is the change in the depth of the shell's Kohn–Sham level without a hole, and its final-state part is the rest, which is negative where the hole is better screened. Satellites, multiplets and vibrations are left out.", "method": "Plane-wave PAW DFT in VASP 6.6.1, in r²SCAN, HSE06 and PBEsol, all on that one structure, with a cutoff of 450 eV, real-space projectors, Gaussian smearing of 0.05 eV, the Γ point, and the Coulomb kernel cut off across the vacuum. The PAW files are H, O, Hf_sv_GW and C. Each energy is the difference of two self-consistent total energies, with and without the hole (ΔSCF). The hole is spherical and has no spin, and the rest of the core is frozen. The runs have no spin. The electron leaves the slab. Our own classical correction turns the thin slab, with a hole in every cell, into a thick solid with one hole. It treats the hole as a charge in a layered dielectric (after Komsa and Pasquarello, Phys. Rev. Lett. 110, 095505, 2013), whose permittivity is the slab's own answer to a field in r²SCAN. With a hole the bands' fillings are held, with few or no empty bands, so VASP's warnings of too few bands and of their order are expected. The energy is minimised until a step gains under 3 meV, or for at most 16 steps (twice, if those still gain over 30), in PBEsol from the ground state's orbitals, and then in each other functional from the last one's. That aims at the state which grows out of the ground state, though where the hole pulls an empty level down, electrons can drift into it. Charges are Bader's, from critic2, and count the hole's own. They're only a rough guide to a shift, since a hole makes its atom's basin swell, and the border between two atoms of one element moves easily. So a species' gain of Bader electrons overstates what the hole draws from the slab, most of all where its atom is bonded to the surface. A bond here is a distance within about 0.4 Å of the sum of two covalent radii.", "scale": "The calculation gives only differences, so each functional is made to match one measured line of each element, which no shift depends on: O 1s at 539.9 eV in H2O gas (as given by Ozaki et al., 2016); C 1s at 290.84 eV in CH4 gas (as given by Wang and Chong, 2025); Hf 4f7/2 at 14.2 eV from the Fermi level in hafnium (as given by the X-Ray Data Booklet), with HSE06 made to match r²SCAN on HfCl4 gas instead. ", "known_errors": "Our lab check was on OH, water and small molecules on oxides, half of them on TiO₂. r²SCAN missed 14 measured shifts between two lines of one element in one sample by 0.30 eV on average, or 11% of their mean size (HSE06 by 0.31 eV and PBEsol by 0.29 eV), and by 1.1 at most, and had the right sign in 14 of the 14 of 0.2 eV or more. It missed 4 distances between lines of unlike elements by 0.34 eV on average, or 0.16% (HSE06 by 0.26 eV and PBEsol by 0.53 eV), and by 0.5 at most. That met our own marks. It had no case like this one, with such a species on this sort of substrate, so these values' errors may be larger. A transition metal's own line in a compound is less sure: r²SCAN missed 6 measured shifts of Ti, Cr, Fe and Co between gases by 0.45 eV on average, or 18% (HSE06 by 0.30 eV). The scale of Hf is set in a metallic crystal, and carries over to other materials less well. On such scales r²SCAN's binding energies of gases were off from measurements by -0.1 to +0.1 eV for Sn, -1.2 to -0.3 eV for Ti, -1.1 to -0.3 eV for Cr, +0.3 to +0.4 eV for Fe and +0.2 to +0.9 eV for Co (at most 0.3%), and no other element was tested. A distance between such a line and another element's has that error too, and shifts between like compounds should be surer. On the molecules by which we chose the PAW files, r²SCAN's shifts differed on average from those of all-electron PySCF, whose whole core relaxes, by 0.03 eV for O (2%; 8 molecules; 0.05 eV in the final-state part alone), 0.05 eV for C (1%; 10 molecules; 0.03 eV in the final-state part alone) and 0.04 eV for Hf (2%; 3 molecules; 0.25 eV in the final-state part alone). In tests on a few insulators and semiconductors, a line moved by 0.03 eV on average and 0.16 at most with the holes twice as far apart, at the same coverage (21 holes, in PBEsol); by 0.03 eV on average and 0.10 at most with a thicker slab (9 holes, in PBEsol); by 0.01 eV on average and 0.08 at most with a finer k-mesh (15 holes, in PBEsol); by 0.03 eV on average and 0.13 at most with a cutoff of 600 eV and exact projectors (9 holes, in r²SCAN). Between our thin slabs of one compound, the distance of the substrate's own lines from each other varies by up to about 0.4 eV (0.7 in SrTiO₃). No shift of a surface species from a free molecule was checked against measurements, and such a one also has the error of the face's vacuum level. The lines are for this coverage, and include the field of the species in the other cells. In three PBEsol tests outside metals, a quarter of the coverage moved a line by 0.14 to 0.37 eV, or 14 to 27% of the species' change to the vacuum level. A line also depends on its structure: bonds 0.02 Å shorter moved one molecule's Hf 4f by 0.22 eV.", "substrate": {"about": "Its own lines are of a hole on one atom near the clean slab's middle, which is only 5 Å under its outermost atoms, moved by their initial-state shifts to the mean of that element's atoms there.", "binding_energy_eV": {"Hf 4f7/2": {"r²SCAN": 21.33, "HSE06": 21.31, "PBEsol": 20.97}, "O 1s": {"r²SCAN": 535.2, "HSE06": 535.2, "PBEsol": 535.35}}, "standard_deviation_of_those_atoms'_levels_in_r²SCAN_eV": {"Hf": 0.05, "O": 0.21}, "electronic_permittivity_in_the_slab's_middle_in_r²SCAN": 4.5, "change_of_the_vacuum_level_from_the_clean_face's_in_r²SCAN_eV": 0.27}, "lines": [{"line": "O 1s", "atom": "O1", "which_is": "O in CO2, bonded to C, and to Hf of the surface", "atoms_like_it_with_itself": 2, "bond_lengths_ang": {"C": [1.24], "surface Hf": [2.35]}, "height_over_the_clean_face's_outermost_heavy_atom_ang": 0.3, "binding_energy_eV": {"r²SCAN": 537.0, "HSE06": 537.0, "PBEsol": 537.0}, "shifts": [{"from": "the substrate's own line", "eV": {"r²SCAN": 1.8, "HSE06": 1.8, "PBEsol": 1.66}, "initial-state_part_in_r²SCAN_eV": 0.65, "final-state_part_in_r²SCAN_eV": 1.15}, {"from": "free CO2's O bonded to C", "eV": {"r²SCAN": -4.44, "HSE06": -4.42, "PBEsol": -4.42}, "initial-state_part_in_r²SCAN_eV": -1.87, "final-state_part_in_r²SCAN_eV": -2.57}], "in_r²SCAN": {"bader_charge_without_and_with_the_hole_e": [-1.24, -0.7], "species'_gain_of_bader_electrons_with_the_hole": 0.34, "range_of_the_like_atoms'_initial-state_shifts_from_this_one_eV": [0.0, 0.09], "correction_for_the_hole's_images_already_included_eV": 2.45}}, {"line": "C 1s", "atom": "C2", "which_is": "C in CO2, bonded to 2 O, and to O and Hf of the surface", "atoms_like_it_with_itself": 1, "bond_lengths_ang": {"O": [1.24, 1.26], "surface O": [1.37], "surface Hf": [2.66]}, "height_over_the_clean_face's_outermost_heavy_atom_ang": -0.2, "doubt": "Its energy was slow to settle, probably as electrons drifted into a level that the hole pulls down. So every functional's value may include some or all of that transfer, and a measured line may be split, or lie higher. ", "binding_energy_eV": {"r²SCAN": 294.8, "HSE06": 295.11, "PBEsol": 294.56}, "shifts": [{"from": "free CO2's C bonded to 2 O", "eV": {"r²SCAN": -2.83, "HSE06": -2.8, "PBEsol": -2.81}, "initial-state_part_in_r²SCAN_eV": 0.04, "final-state_part_in_r²SCAN_eV": -2.87}], "in_r²SCAN": {"bader_charge_without_and_with_the_hole_e": [2.28, 0.94], "species'_gain_of_bader_electrons_with_the_hole": 0.81, "correction_for_the_hole's_images_already_included_eV": 2.42}}, {"line": "Hf 4f7/2", "atom": "Hf3", "which_is": "surface Hf bonded to 6 O, and to O and C of the species", "atoms_like_it_with_itself": 1, "bond_lengths_ang": {"O": [1.99, 2.07, 2.16, 2.16, 2.17, 2.26], "species O": [2.28], "species C": [2.66]}, "height_over_the_clean_face's_outermost_heavy_atom_ang": -1.6, "binding_energy_eV": {"r²SCAN": 21.67, "HSE06": 21.67, "PBEsol": 21.3}, "shifts": [{"from": "the substrate's own line", "eV": {"r²SCAN": 0.34, "HSE06": 0.37, "PBEsol": 0.32}, "initial-state_part_in_r²SCAN_eV": 0.19, "final-state_part_in_r²SCAN_eV": 0.15}], "in_r²SCAN": {"bader_charge_without_and_with_the_hole_e": [2.66, 2.8], "correction_for_the_hole's_images_already_included_eV": 2.25}}, {"line": "O 1s", "atom": "O4", "which_is": "surface O bonded to 3 Hf, and to C of the species", "atoms_like_it_with_itself": 1, "bond_lengths_ang": {"Hf": [2.23, 2.26, 2.35], "species C": [1.37]}, "height_over_the_clean_face's_outermost_heavy_atom_ang": -1.5, "binding_energy_eV": {"r²SCAN": 537.25, "HSE06": 537.31, "PBEsol": 537.28}, "shifts": [{"from": "the substrate's own line", "eV": {"r²SCAN": 2.05, "HSE06": 2.11, "PBEsol": 1.94}, "initial-state_part_in_r²SCAN_eV": 1.27, "final-state_part_in_r²SCAN_eV": 0.78}], "in_r²SCAN": {"bader_charge_without_and_with_the_hole_e": [-1.29, -0.77], "correction_for_the_hole's_images_already_included_eV": 2.33}}, {"line": "Hf 4f7/2", "atom": "Hf5", "which_is": "surface Hf bonded to 6 O, and to O of the species", "atoms_like_it_with_itself": 1, "bond_lengths_ang": {"O": [2.03, 2.04, 2.08, 2.12, 2.23, 2.29], "species O": [2.35]}, "height_over_the_clean_face's_outermost_heavy_atom_ang": -1.8, "binding_energy_eV": {"r²SCAN": 21.54, "HSE06": 21.54, "PBEsol": 21.17}, "shifts": [{"from": "the substrate's own line", "eV": {"r²SCAN": 0.21, "HSE06": 0.23, "PBEsol": 0.2}, "initial-state_part_in_r²SCAN_eV": 0.09, "final-state_part_in_r²SCAN_eV": 0.12}], "in_r²SCAN": {"bader_charge_without_and_with_the_hole_e": [2.65, 2.79], "correction_for_the_hole's_images_already_included_eV": 2.23}}], "agreement_of_the_functionals": {"shifts_whose_sign_they_agree_on": 6, "shifts_whose_sign_they_disagree_on": 0, "their_mean_span": "0.07 eV, or 4% of the shifts' mean size"}, "clean_face's_top_atoms'_binding_energies_in_r²SCAN_eV": ["O bonded to H and Hf, 0.0 Å deep: 535.96", "Hf bonded to 7 O, 1.9 Å deep: 21.28", "Hf bonded to 7 O, 2.2 Å deep: 21.59", "O bonded to H and 2 Hf, 0.6 Å deep: 536.22", "O bonded to 3 Hf, 1.3 Å deep: 534.75", "O bonded to 3 Hf, 1.2 Å deep: 535.15", "Hf bonded to 6 O, 1.9 Å deep: 21.52", "O bonded to 4 Hf, 2.8 Å deep: 535.51", "O bonded to 3 Hf, 2.0 Å deep: 534.75", "O bonded to 3 Hf, 1.7 Å deep: 535.11", "O bonded to 3 Hf, 3.2 Å deep: 535.19"], "structure": {"about": "In Å, with z along the outward normal. The atoms with lines are numbered, and the rest of the species and the slab's nearest atoms follow.", "cell_ang": [[11.87, 0.0, 0.0], [-4.945, 11.033, 0.0], [0.0, 0.0, 22.0]], "atoms": ["O1 0.00 0.00 0.00", "C2 -0.14 1.15 -0.46", "Hf3 0.57 3.27 -1.89", "O4 -0.32 1.19 -1.82", "Hf5 0.05 -0.99 -2.13", "O -0.12 2.30 0.05", "O 1.80 4.79 -2.28", "O 0.07 -1.07 -4.16", "O 1.15 -2.70 -2.29", "O 1.52 2.25 -3.42", "O -1.22 -2.49 -1.44", "O 2.05 -0.28 -2.07", "O -0.53 5.08 -1.47", "O 2.33 2.41 -1.00", "O -1.26 3.20 -3.05", "O -2.03 -0.38 -2.89", "Hf -2.58 1.62 -2.30", "H -2.35 1.36 0.45", "O -2.77 1.10 -0.37", "H 2.83 3.11 -0.51", "Hf 3.14 -2.09 -2.23", "Hf -0.13 -4.30 -1.98", "Hf 0.69 6.60 -2.24", "Hf 3.24 1.34 -2.54", "Hf -3.00 -2.35 -2.52", "Hf -1.69 -0.25 -5.01", "Hf -2.33 5.03 -2.53", "O -0.44 1.34 -5.32", "O 0.41 3.75 -5.41"]}, "run_times": ["the ground state of a slab in VASP, in PBEsol and then r²SCAN and then HSE06, with its answer to a field (129 atoms): 2,861 s on 16 vCPUs (Intel Xeon).", "a core hole of a slab in VASP, in PBEsol and then r²SCAN and then HSE06, 5 runs (129 atoms): 2,019 to 2,340 s each on 16 vCPUs (AMD EPYC, Intel Xeon)."]}